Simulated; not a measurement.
{"property": "energy of a planar fault in a random alloy", "host": "GaAs", "host_structure": "zinc-blende", "alloy": "Ga(1−x)Al(x)As at x = 0.75", "fault": "intrinsic stacking fault on (1 1 1)", "series": ["The intrinsic stacking fault on (1 1 1) in zinc-blende Ga(1−x)Al(x)As"], "definition": "The energy is the excess over the same cell before it slips, for each unit of area. It's the mean over six planes, each slipped in turn in its three directions, with no atoms changing places, and so with no segregation. The alloy is taken as random, in the host's structure, and needn't be stable so.", "method": "r²SCAN, with plane waves and PAW, in a leaning periodic cell of 144 atoms with no vacuum, and one fault in its 20 Å. The cell is a special quasirandom one of our own making, with as many guests in each plane, annealed so that their pairs, and the changes in those on slipping, are near a random alloy's. Its volume and atoms were relaxed. After each slip the atoms and the cell's height relaxed again. The plane waves faded out smoothly about a cutoff of 390 eV, with Gaussian smearing of 0.02 eV, and energies are taken to zero width. It was relaxed on 2×2×1 k-points, and its energy is on 3×3×1. The DFT code's search for lower electronic states ran on each final structure, and included magnetic ones. HSE06 and PBEsol repeated every slip as single points on r²SCAN's structures, at 300 and 300 eV. The structures were scaled by 0.999 for PBEsol, which brings the pure host to that functional's own volume. HSE06 took the coarser mesh, and its energies add r²SCAN's change from that to the finer one. There is no spin–orbit coupling, and no vibration or temperature. r²SCAN took 3 such cells, from different seeds, and the energy is their mean. The other methods took the first alone, and add r²SCAN's change from that to the mean. The details below are the first's.", "known_errors": "The changes from the pure host missed their check against six measured alloys, of Cu, Ag, Ni and Ge. All fell, as measured, but five fell too far, and the median error was 91% (19 mJ/m²). In Cu that can take the energy below zero, where the measured ones stay positive. The one semiconductor was GeSi, whose measured change is within its own error. Real alloys needn't be random. Denser k-meshes moved three metallic alloys' energies by about 2 mJ/m² or less, which is up to a third of a small one. Six pure metals in this short cell were within 3 mJ/m² of their own records, which is 16% for Ag. Dilute cells from different seeds can be alike, and then understate the error.", "fault_energy_mJ_per_m2": {"r2SCAN": 31.5, "HSE06": 27.2, "PBEsol": 23.0}, "agreement": "The methods agree on the sign. They span 8.5, or 31% of their mean size.", "by_cell_r2SCAN_mJ_per_m2": [31.5, 31.4, 31.4], "by_slip_mJ_per_m2": {"r2SCAN": [31.9, 30.4, 31.8, 31.8, 31.7, 30.3, 31.5, 31.5, 32.7, 32.0, 31.2, 31.7, 31.1, 31.6, 31.2, 31.5, 31.5, 31.9], "HSE06": [27.6, 26.4, 27.6, 27.5, 27.4, 26.3, 27.2, 27.3, 28.2, 27.7, 27.0, 27.5, 27.0, 27.4, 27.0, 27.3, 27.2, 27.6], "PBEsol": [23.4, 21.8, 23.3, 23.3, 23.2, 21.8, 23.0, 23.0, 24.2, 23.5, 22.7, 23.2, 22.6, 23.2, 22.7, 23.0, 23.0, 23.4]}, "standard_deviation_of_single_slips_r2SCAN_mJ_per_m2": 0.5, "at_the_fault_r2SCAN": {"on_the_coarser_mesh_mJ_per_m2": 31.5, "expansion_along_the_normal_ang": 0.027, "bonds_across_a_plane": {"Al–As": {"count": 27.0, "mean_ang": 2.46}, "As–Ga": {"count": 9.0, "mean_ang": 2.462}}}, "before_the_slip_r2SCAN": {"a_ang": 5.678, "a_over_the_host's": 1.0017, "bonds_in_the_cell": {"Al–As": {"count": 216.0, "mean_ang": 2.458}, "As–Ga": {"count": 72.0, "mean_ang": 2.459}}, "mean_bader_charges_e": {"Ga": 0.78, "Al": 2.11, "As": -1.78}, "cell_ang": [[12.045, -6.954, 0.0], [0.0, 13.908, 0.0], [0.0, 0.0, 19.669]], "atoms_ang": ["Ga 2.010 1.161 0.409", "Ga 4.015 4.630 0.411", "Ga 6.020 1.160 0.411", "Al 8.030 4.634 0.413", "Al 10.034 1.160 0.410", "Al 0.001 11.591 0.409", "Al 2.007 8.110 0.410", "Al 4.017 -2.319 0.406", "Al 6.024 8.110 0.408", "Al 8.028 -2.314 0.406", "Al 10.037 -5.793 0.411", "Al -0.003 4.637 0.413", "As 2.006 1.160 2.870", "As 4.014 4.636 2.870", "As 6.020 1.159 2.869", "As 8.031 4.635 2.870", "As 10.039 1.160 2.868", "As 0.002 11.589 2.868", "As 2.008 8.116 2.869", "As 4.017 -2.318 2.866", "As 6.025 8.113 2.868", "As 8.029 -2.320 2.865", "As 10.035 -5.796 2.870", "As -0.002 4.637 2.870", "Al 4.013 2.319 3.684", "Al 6.023 5.793 3.686", "Ga 8.029 2.311 3.688", "Al 10.039 5.793 3.689", "Al 0.001 9.272 3.691", "Al 2.010 -1.159 3.685", "Al 4.019 9.274 3.689", "Ga 6.028 -1.158 3.688", "Al 8.030 -4.634 3.690", "Ga 10.029 -1.157 3.690", "Al -0.005 2.320 3.687", "Al 2.005 5.798 3.686", "As 4.013 2.317 6.144", "As 6.022 5.794 6.145", "As 8.028 2.317 6.148", "As 10.037 5.793 6.148", "As 0.004 9.273 6.148", "As 2.007 -1.157 6.145", "As 4.016 9.271 6.147", "As 6.021 -1.157 6.147", "As 8.029 -4.639 6.147", "As 10.039 -1.158 6.148", "As 0.001 2.318 6.147", "As 2.008 5.797 6.146", "Al -0.002 0.001 6.968", "Al 2.007 3.480 6.966", "Al 4.013 0.000 6.965", "Al 6.018 3.476 6.964", "Ga 8.031 -0.004 6.963", "Al 10.039 3.472 6.964", "Al 0.001 6.956 6.967", "Al 2.012 10.435 6.967", "Al 4.017 6.953 6.968", "Ga 6.025 -3.474 6.965", "Al 8.029 6.951 6.968", "Ga 10.033 -3.476 6.964", "As 0.000 0.001 9.427", "As 2.006 3.476 9.424", "As 4.016 0.001 9.423", "As 6.024 3.476 9.424", "As 8.028 0.001 9.425", "As 10.037 3.478 9.423", "As 0.002 6.954 9.424", "As 2.006 10.430 9.425", "As 4.014 6.954 9.426", "As 6.024 -3.478 9.424", "As 8.029 6.953 9.425", "As 10.038 -3.478 9.426", "Al 2.010 1.159 10.246", "Ga 4.015 4.633 10.246", "Al 6.020 1.160 10.245", "Al 8.030 4.635 10.246", "Ga 10.036 1.159 10.243", "Al 0.000 11.591 10.246", "Al 2.008 8.113 10.248", "Ga 4.016 -2.318 10.240", "Al 6.022 8.111 10.244", "Al 8.031 -2.318 10.240", "Al 10.035 -5.796 10.242", "Al 0.000 4.638 10.244", "As 2.006 1.158 12.703", "As 4.017 4.638 12.705", "As 6.026 1.157 12.702", "As 8.030 4.635 12.703", "As 10.036 1.158 12.705", "As 0.002 11.591 12.704", "As 2.009 8.113 12.705", "As 4.014 -2.319 12.702", "As 6.020 8.113 12.703", "As 8.029 -2.316 12.700", "As 10.039 -5.792 12.702", "As -0.002 4.635 12.702", "Ga 4.016 2.316 13.520", "Al 6.027 5.796 13.523", "Al 8.030 2.320 13.523", "Ga 10.037 5.798 13.523", "Al 0.000 9.274 13.521", "Al 2.010 -1.158 13.522", "Al 4.016 9.274 13.522", "Al 6.018 -1.162 13.521", "Ga 8.029 -4.636 13.524", "Al 10.036 -1.161 13.522", "Al 0.001 2.319 13.526", "Al 2.005 5.793 13.521", "As 4.015 2.318 15.980", "As 6.020 5.793 15.981", "As 8.032 2.317 15.981", "As 10.038 5.797 15.984", "As 0.000 9.271 15.980", "As 2.008 -1.158 15.981", "As 4.014 9.270 15.981", "As 6.022 -1.158 15.979", "As 8.029 -4.635 15.983", "As 10.036 -1.156 15.981", "As -0.001 2.318 15.983", "As 2.008 5.794 15.981", "Al 0.003 0.001 16.802", "Al 2.008 3.474 16.799", "Ga 4.015 -0.001 16.801", "Al 6.023 3.473 16.798", "Al 8.027 0.001 16.801", "Al 10.039 3.478 16.800", "Al 0.002 6.954 16.802", "Ga 2.011 10.433 16.802", "Al 4.014 6.951 16.803", "Ga 6.018 -3.475 16.799", "Al 8.027 6.953 16.798", "Al 10.036 -3.473 16.800", "As -0.001 0.000 19.259", "As 2.005 3.478 19.259", "As 4.015 0.000 19.260", "As 6.024 3.477 19.258", "As 8.029 0.002 19.258", "As 10.037 3.479 19.259", "As -0.001 6.954 19.260", "As 2.008 10.430 19.262", "As 4.015 6.953 19.260", "As 6.023 -3.478 19.260", "As 8.031 6.952 19.259", "As 10.036 -3.476 19.259"]}, "run_times": ["r²SCAN relaxation of the perfect crystal, in the DFT code (2 atoms): 9 s on 8 vCPUs (AMD EPYC).", "r²SCAN relaxation and single point of the perfect alloy, in the DFT code, 3 runs (144 atoms): 304 to 400 s each on 16 vCPUs (AMD EPYC).", "r²SCAN relaxation and single point of the alloy, slipped on one plane, in the DFT code, 54 runs (144 atoms): 241 to 546 s each on 16 vCPUs (AMD EPYC).", "HSE06 single points on r²SCAN's structures, in the DFT code (144 atoms): 212 s on one H200.", "PBEsol search for the perfect crystal's volume, in the DFT code (2 atoms): 3 s on 8 vCPUs (AMD EPYC).", "PBEsol single points on r²SCAN's structures, in the DFT code, 19 runs (144 atoms): 81 to 104 s each on 16 vCPUs (AMD EPYC)."]}